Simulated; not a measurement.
{"material": "amorphous SiO₂/largely crystalline HfO₂ with an oxide layer of 75% Li and 25% Th", "family": "dipole layers between amorphous silica and largely crystalline hafnia", "design": {"dopant": "Th", "codopant": "Li", "share": 75}, "added_cations_1e14_per_cm2": {"Li": 5.44, "Th": 1.81}, "method": "Learned potentials made this structure. NEP89 quenched the two films, and PET-MAD relaxed them, and then, with every mass set to 25 u, melted the middle of the stack at 5000 K, held it at 3200 K for 4.5 ps, cooled it to 1400 K in 9 ps and then to 100 K, and relaxed it. r²SCAN at 500 eV (PAW, Γ point, dipole correction) then relaxed it for up to 12 steps, towards 0.12 eV/Å. Atoms tagged 0 stayed where the potentials put them, and those tagged 2 moved as one body. The undoped stacks' and crystalline oxides' values were calculated beforehand in the DFT code, with the same PAW files. A threshold shift is the vacuum step of a blank, which is the same stack with a layer of HfO₂, less this stack's.", "check_against_measurements": "This method missed its check: for six elements, differences between mean shifts were 0.32 V off, where 0.25 was allowed and predicting no change gives 0.44. That supports a large change's direction, and not its size. The other quantities are unchecked. No measured shift was compared for Li. No measured shift was compared for Th.", "limits": "There is no silicon channel, gate metal or fixed charge, and the layer was put at the interface by hand. The potentials have no explicit long-range electrostatics. PET-MAD's energies favour large dipoles more than r²SCAN's do, so it probably exaggerates differences between layers. The slab's free faces can set its gap. The melt's height is fixed by an assumed volume for each oxide, which the added thickness mostly repeats.", "note": "This is one small glass. Its step scatters from glass to glass by 0.6 to 1.2 V, depending on the layer, so only the mean of many is a prediction. A state's shares are as the DFT code divides it among the atoms, and another division would give other shares.", "zero_of_the_shifts": "The blank only adds HfO₂ to HfO₂, which should shift nothing, yet its vacuum step lies 0.26 ± 0.05 V from that of the stack with no layer, for an unknown cause. So the zero of these shifts is unsure by about that much, and those from the blank were mostly more negative than the measured ones.", "threshold_shift_of_all_cells_V": {"mean": -0.895, "standard_error": 0.072, "cells": 128, "mean_from_the_stack_with_no_layer": -0.631}, "r2SCAN": {"vacuum_step_hafnia_less_silica_eV": 0.447, "slab_gap_eV": 3.425, "highest_filled_state_shares": {"Si": 0.0, "O": 0.95, "Hf": 0.05, "Th": 0.0, "Li": 0.0}, "lowest_empty_state_shares": {"Si": 0.29, "O": 0.68, "Hf": 0.0, "Th": 0.0, "Li": 0.02}, "threshold_shift_V": -1.608, "largest_force_left_eV_per_angstrom": 0.082, "dopants": {"Li": {"effective_coordination_number": 3.51, "oxygen_bond_angstrom": 1.992, "share_of_its_oxygens_on_Si": 0.64, "share_of_its_oxygens_on_Hf": 0.5}, "Th": {"effective_coordination_number": 5.28, "oxygen_bond_angstrom": 2.333, "share_of_its_oxygens_on_Si": 0.69, "share_of_its_oxygens_on_Hf": 0.62}}, "Si_O_Si_bridges": 41, "oxygens_on_one_Si": 14, "O_O_bonds": 0}, "structure_from_the_learned_potentials": {"cell_angstrom": [10.5, 10.5, 28.0], "elements": "Si Si O O Si O Si O Si Si O O O O O O Si O O Si O O Si O O O O O Si O O O O Si O O Si Si O O Si O Si Si O O Si Si O O O O O O Si O O O O O O O Si O O Si O Si Si O O Si O O O O O O Hf O Hf O O O Hf O O O O O O O Hf O O Hf O O O Hf O Hf Hf Hf Hf O Hf O Hf Hf O Hf O O O O O Hf O O Hf Hf O O Hf Hf O O O O O O O O O Hf Hf O O O Hf O Hf Hf Th O O O O Li Li O O Li Th Li Li Li O", "tags": "010100001110000111011110010011111110011000011100010101100011100111101110222111122111211111221222111121221221211221212112212121111211122211211112111111111111111", "positions_angstrom": [[4.026, 0.804, 6.018], [9.1, 4.053, 10.578], [7.85, 9.579, 5.172], [6.716, 7.217, 9.759], [6.425, 9.243, 5.93], [7.815, 1.216, 8.386], [9.622, 6.257, 5.847], [5.628, 2.714, 8.665], [2.764, 7.713, 8.992], [2.849, 2.245, 10.884], [3.119, 6.055, 12.518], [0.784, 2.546, 5.327], [5.471, 4.987, 5.378], [0.204, 5.222, 5.147], [9.85, 6.064, 7.466], [4.276, 7.348, 8.311], [7.023, 2.212, 9.39], [2.041, 9.226, 8.681], [6.724, 6.075, 7.439], [5.701, 6.545, 8.703], [10.368, 4.672, 9.708], [3.423, 3.473, 9.974], [2.24, 5.506, 13.83], [9.876, 7.841, 5.5], [8.093, 5.905, 5.338], [5.832, 0.987, 13.387], [2.8, 4.302, 5.266], [1.184, 4.244, 7.34], [7.403, 6.601, 11.141], [6.624, 1.549, 10.813], [1.594, 6.549, 8.666], [2.07, 1.346, 9.708], [8.152, 3.342, 9.48], [4.59, 3.91, 8.963], [5.258, 5.231, 9.607], [3.598, 0.368, 7.551], [8.024, 10.09, 8.295], [3.123, 7.702, 12.167], [6.314, 6.593, 12.311], [4.524, 2.376, 5.862], [1.084, 0.961, 5.63], [5.212, 10.276, 5.546], [9.383, 9.387, 5.742], [8.641, 9.092, 11.269], [9.596, 3.152, 11.798], [4.086, 1.378, 11.522], [1.238, 4.073, 5.728], [2.177, 0.593, 8.34], [4.113, 4.438, 7.519], [5.61, 3.482, 12.334], [6.049, 7.687, 5.531], [3.113, 7.675, 10.55], [2.629, 0.649, 5.15], [8.502, 9.507, 9.686], [6.834, 1.193, 14.703], [6.734, 9.429, 7.532], [9.28, 9.691, 7.347], [1.032, 0.646, 7.218], [9.027, 9.466, 17.158], [1.846, 2.675, 12.012], [1.829, 8.603, 12.588], [10.432, 10.447, 5.049], [4.257, 4.004, 5.962], [10.141, 9.636, 11.574], [8.063, 5.13, 11.165], [0.451, 9.338, 12.964], [8.768, 7.478, 11.276], [0.467, 5.274, 8.36], [5.579, 1.933, 12.043], [7.42, 9.464, 12.19], [0.51, 0.309, 13.723], [6.55, 6.152, 5.845], [5.508, 10.006, 22.139], [7.974, 8.586, 20.797], [2.958, 10.129, 22.253], [1.169, 4.877, 16.664], [2.568, 4.036, 14.524], [0.156, 1.561, 20.172], [2.689, 3.58, 16.691], [10.481, 10.157, 22.296], [9.81, 1.582, 21.943], [10.077, 8.448, 14.013], [0.242, 8.536, 20.27], [7.921, 6.896, 14.568], [9.577, 4.92, 21.81], [2.494, 6.76, 14.797], [6.218, 1.238, 16.208], [1.984, 1.664, 16.464], [6.234, 6.715, 18.394], [3.722, 5.385, 17.154], [3.069, 6.787, 22.18], [7.998, 4.734, 20.626], [5.608, 1.526, 18.131], [0.573, 3.246, 22.089], [8.443, 6.612, 22.27], [6.729, 10.191, 20.57], [9.856, 1.483, 16.117], [1.04, 9.328, 16.263], [5.448, 5.052, 20.166], [9.702, 6.211, 14.916], [5.538, 1.53, 20.334], [2.287, 6.754, 16.737], [4.213, 8.469, 21.691], [1.903, 3.242, 20.564], [9.843, 10.084, 15.428], [2.726, 8.496, 20.277], [1.614, 10.192, 20.646], [8.752, 5.447, 16.709], [4.265, 1.282, 21.943], [0.367, 1.729, 17.937], [1.368, 6.816, 18.581], [9.635, 8.261, 21.848], [0.383, 6.672, 22.152], [5.418, 8.529, 20.06], [2.803, 5.034, 20.336], [1.672, 3.148, 18.505], [5.79, 1.973, 22.951], [5.528, 4.787, 18.016], [1.057, 10.312, 18.589], [8.66, 3.192, 22.652], [6.939, 6.561, 20.753], [10.205, 5.347, 18.131], [8.049, 1.102, 21.222], [0.252, 4.943, 20.157], [4.332, 5.17, 21.845], [5.332, 8.574, 17.978], [3.491, 8.248, 17.247], [6.244, 8.461, 16.228], [3.847, 10.127, 14.971], [3.489, 3.246, 22.014], [6.701, 10.237, 18.547], [4.298, 3.018, 17.81], [0.105, 7.072, 16.525], [5.561, 6.998, 22.127], [2.743, 1.378, 20.422], [1.696, 6.696, 20.582], [8.067, 3.559, 16.4], [7.587, 2.59, 14.533], [6.021, 4.525, 22.631], [6.876, 3.149, 18.198], [2.844, 10.232, 16.525], [4.236, 0.03, 17.971], [10.399, 8.458, 18.121], [6.85, 3.039, 21.712], [0.311, 2.874, 13.628], [0.653, 5.415, 13.467], [7.802, 10.362, 14.761], [9.558, 3.335, 17.928], [9.406, 4.167, 14.758], [7.222, 6.613, 16.528], [4.943, 5.191, 11.923], [4.375, 8.485, 12.759], [9.231, 6.966, 18.863], [0.073, 8.85, 8.774], [6.36, 8.396, 13.908], [3.84, 10.345, 13.204], [7.079, 4.068, 13.393], [7.323, 9.988, 16.717], [6.414, 4.723, 16.232]]}, "structure_after_r2SCAN": {"cell_angstrom": [10.5, 10.5, 28.0], "elements": "Si Si O O Si O Si O Si Si O O O O O O Si O O Si O O Si O O O O O Si O O O O Si O O Si Si O O Si O Si Si O O Si Si O O O O O O Si O O O O O O O Si O O Si O Si Si O O Si O O O O O O Hf O Hf O O O Hf O O O O O O O Hf O O Hf O O O Hf O Hf Hf Hf Hf O Hf O Hf Hf O Hf O O O O O Hf O O Hf Hf O O Hf Hf O O O O O O O O O Hf Hf O O O Hf O Hf Hf Th O O O O Li Li O O Li Th Li Li Li O", "tags": "010100001110000111011110010011111110011000011100010101100011100111101110222111122111211111221222111121221221211221212112212121111211122211211112111111111111111", "positions_angstrom": [[4.026, 0.804, 6.018], [9.054, 4.135, 10.558], [7.85, 9.579, 5.172], [6.667, 7.309, 9.742], [6.425, 9.243, 5.93], [7.815, 1.216, 8.386], [9.622, 6.257, 5.847], [5.628, 2.714, 8.665], [2.764, 7.744, 8.932], [2.806, 2.336, 10.867], [3.21, 6.38, 12.476], [0.784, 2.546, 5.327], [5.471, 4.987, 5.378], [0.204, 5.222, 5.147], [9.85, 6.064, 7.466], [4.27, 7.365, 8.232], [7.028, 2.229, 9.375], [2.025, 9.266, 8.674], [6.724, 6.075, 7.439], [5.688, 6.582, 8.68], [10.35, 4.709, 9.71], [3.387, 3.518, 9.911], [2.242, 5.923, 13.743], [9.876, 7.841, 5.5], [8.093, 5.905, 5.338], [5.915, 1.273, 13.357], [2.8, 4.302, 5.266], [1.184, 4.244, 7.34], [7.351, 6.722, 11.137], [6.613, 1.583, 10.793], [1.622, 6.541, 8.673], [2.065, 1.359, 9.709], [8.144, 3.376, 9.458], [4.606, 3.933, 8.964], [5.265, 5.271, 9.581], [3.598, 0.368, 7.551], [8.024, 10.09, 8.295], [3.262, 7.998, 12.059], [6.314, 6.74, 12.34], [4.524, 2.376, 5.862], [1.084, 0.961, 5.63], [5.212, 10.276, 5.546], [9.383, 9.387, 5.742], [8.718, 9.19, 11.258], [9.507, 3.308, 11.835], [4.061, 1.495, 11.52], [1.238, 4.073, 5.728], [2.177, 0.593, 8.34], [4.113, 4.438, 7.519], [5.597, 3.654, 12.11], [6.049, 7.687, 5.531], [3.21, 7.823, 10.462], [2.629, 0.649, 5.15], [8.499, 9.518, 9.678], [6.929, 1.666, 14.6], [6.734, 9.429, 7.532], [9.28, 9.691, 7.347], [1.032, 0.646, 7.218], [9.158, 10.232, 17.082], [1.813, 2.84, 11.97], [2.034, 9.025, 12.431], [10.432, 10.447, 5.049], [4.257, 4.004, 5.962], [10.294, 9.641, 11.333], [7.998, 5.241, 11.084], [0.582, 9.62, 12.785], [8.723, 7.58, 11.317], [0.467, 5.274, 8.36], [5.565, 2.086, 11.971], [7.642, 9.775, 12.224], [0.533, 0.605, 13.451], [6.55, 6.152, 5.845], [5.5, 10.672, 21.989], [7.965, 9.253, 20.647], [2.95, 10.796, 22.103], [1.081, 5.556, 16.428], [2.633, 4.51, 14.473], [0.152, 2.193, 20.017], [2.663, 4.278, 16.602], [10.473, 10.823, 22.146], [9.801, 2.249, 21.793], [10.25, 8.754, 13.869], [0.244, 9.182, 20.129], [8.025, 7.443, 14.489], [9.568, 5.586, 21.66], [2.404, 7.26, 14.622], [6.365, 1.857, 16.12], [2.037, 2.312, 16.393], [6.244, 7.378, 18.282], [3.625, 6.085, 17.042], [3.061, 7.453, 22.03], [7.99, 5.401, 20.476], [5.619, 2.209, 18.012], [0.565, 3.912, 21.939], [8.434, 7.279, 22.12], [6.721, 10.857, 20.42], [10.149, 1.902, 15.704], [1.175, 9.713, 16.162], [5.436, 5.709, 20.017], [9.782, 6.661, 14.818], [5.529, 2.197, 20.184], [2.193, 7.536, 16.548], [4.204, 9.135, 21.541], [1.894, 3.908, 20.414], [9.944, 10.471, 15.242], [2.717, 9.162, 20.127], [1.606, 10.859, 20.496], [8.725, 5.989, 16.601], [4.256, 1.949, 21.794], [0.376, 2.304, 17.732], [1.353, 7.435, 18.415], [9.627, 8.928, 21.698], [0.374, 7.339, 22.002], [5.402, 9.211, 19.91], [2.795, 5.7, 20.186], [1.544, 3.861, 18.346], [5.782, 2.639, 22.801], [5.449, 5.49, 17.869], [1.11, 10.939, 18.421], [8.652, 3.859, 22.502], [6.93, 7.227, 20.603], [10.195, 5.883, 17.982], [8.04, 1.769, 21.072], [0.242, 5.581, 20.012], [4.324, 5.836, 21.695], [5.36, 9.251, 17.844], [3.557, 8.881, 17.086], [6.35, 9.092, 16.139], [3.739, 10.745, 14.814], [3.481, 3.913, 21.864], [6.727, 10.916, 18.413], [4.266, 3.681, 17.698], [-0.029, 7.693, 16.422], [5.553, 7.665, 21.977], [2.734, 2.044, 20.272], [1.688, 7.363, 20.432], [7.916, 4.184, 16.202], [7.595, 3.092, 14.336], [6.013, 5.192, 22.481], [6.822, 3.867, 18.06], [2.856, 10.867, 16.428], [4.281, 0.693, 17.812], [10.368, 9.04, 18.05], [6.842, 3.706, 21.562], [0.308, 3.226, 13.662], [0.685, 5.769, 13.327], [7.929, 10.862, 14.683], [9.491, 3.789, 17.617], [9.383, 4.654, 14.655], [7.335, 7.293, 16.546], [4.904, 5.38, 11.975], [4.505, 8.814, 12.616], [9.215, 7.54, 18.745], [0.121, 9.149, 9.304], [6.434, 8.802, 13.867], [3.638, 10.545, 13.052], [7.204, 4.348, 12.918], [7.43, 10.64, 16.655], [6.319, 5.404, 16.073]]}, "run_times": ["melt and quench of 2 cells with the learned potential PET-MAD, 64 runs (159 atoms): 2,558 to 6,768 s each on 4 vCPUs (AMD EPYC, Intel Xeon).", "r²SCAN relaxation, 128 runs (159 atoms): 116 to 1,027 s each on 16 vCPUs (AMD EPYC, Intel Xeon).", "HSE06 single point, 4 runs (159 atoms): 545 to 753 s each on 16 vCPUs (Intel Xeon)."]}